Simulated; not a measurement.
{"formula": "LaYMn2Si2", "space_group": "P4mm", "property": "electric field gradients and quadrupole couplings", "method": {"name": "r²SCAN", "program": "dft", "known_error": "In our tests on 74 crystals, none a known magnet or with a U, 83 quadrupole couplings lay typically 10% from the measured ones, but small ones can be far off, and in four salts with nearly degenerate d orbitals Fe's Mössbauer splittings were mostly 1.6 to 3 times too large."}, "notes": ["The gradients are for atoms at rest. Vzz is the tensor's principal value of largest size. A coupling is the size of eQVzz/h, for the isotope's tabulated quadrupole moment Q (Stone, IAEA, INDC(NDS)-0833, 2021). A site's number counts its element's sites in the structure's order.", "The gradients are those of the magnetic state, whose order, uneven filling of the orbitals or slight distortion can give a site a gradient or an asymmetry that the structure's symmetry forbids. Where it makes a site's atoms differ, the largest is given. An NQR line leaves out the hyperfine field of that order, which would split it.", "The remaining notes are on the crystal's structure and ground state.", "r²SCAN can give a metal moments that are too large, or that the real one lacks, and can choose the wrong order.", "r²SCAN's large moments on Mn made several metals' volumes over 5% too large in our tests."], "caution": "Some of these results are doubtful; see the notes after them.", "structure": {"cell": {"a": 4.111, "c": 7.377}, "sites": [["La", "1a", 0, 0, 0], ["Y", "1b", 0.5, 0.5, 0.3281], ["Mn", "2c", 0.5, 0, 0.654], ["Si", "1a", 0, 0, 0.4464], ["Si", "1b", 0.5, 0.5, 0.8578]], "relaxed_in": "r²SCAN", "starting_structure": "a calculated one from the Alexandria database"}, "values": {"sites": {"La": {"Vzz_1e21_V_per_m2": 1.75, "asymmetry": 0.0, "isotope": "139La", "quadrupole_coupling_size_MHz": 8.74, "highest_NQR_line_MHz": 1.87}, "Y": {"Vzz_1e21_V_per_m2": 1.98, "asymmetry": 0.0}, "Mn": {"Vzz_1e21_V_per_m2": -0.27, "asymmetry": 0.84, "Vzz_axis": "along c", "isotope": "55Mn", "quadrupole_coupling_size_MHz": 2.16, "highest_NQR_line_MHz": 0.587}, "Si1": {"Vzz_1e21_V_per_m2": 0.73, "asymmetry": 0.0}, "Si2": {"Vzz_1e21_V_per_m2": 1.74, "asymmetry": 0.0}}}, "ground_state": {"method": "r²SCAN", "program": "dft", "energy_above_hull_meV_per_atom": 18, "magnetic_order": "antiferromagnetic"}, "notes_on_the_results": {"notes": ["At Mn, a coarser mesh of k-points changes the gradient by 9%.", "By Löwdin's projections, Mn's d orbitals hold 5.58 electrons, and dxy + dx²−y² − (dxz + dyz)/2 − dz² is −0.04, with z along the axis of Vzz. These counts move charge from anions to cations, so they compare only between sites with like neighbours, and to about 0.03 electron. A positive imbalance makes Vzz more positive, but uneven p orbitals, which aren't counted, often outweigh it.", "At La, Y, Si1 and Si2, a coarser mesh of k-points may change the gradient by up to a quarter, or by 0.04 × 10²¹ V/m² where it is small.", "Where the asymmetry is near 1, Vzz's sign and axis say little."]}, "run_times": {"this_property": ["r²SCAN single point with electric field gradients, 2 runs (12 atoms, spin-polarised): 22 s (392 k-points) and 27 s (726 k-points) on 16 vCPUs (AMD EPYC).", "r²SCAN single point (12 atoms, 392 k-points, spin-polarised): 32 s on 16 vCPUs (AMD EPYC).", "Together these used 22 vCPU-minutes."]}}